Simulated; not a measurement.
{"formula": "KPrSiS4", "space_group": "P2_1", "property": "surface energy and band edges", "of": {"face": "(1 0 -1)", "termination": "Pr, with S at 0.24 Å beneath it as cut"}, "method": {"name": "r²SCAN+rVV10 on a slab, with HSE06 for the band edges that are marked so", "program": "our DFT code", "known_error": "In our tests on ten faces, ionisation energies were on average 0.4 eV off in HSE06 and 0.8 in r²SCAN, and up to 1.1 and 1.7 too low (MgO), and seven faces' affinities 0.3 and 0.4 eV off on average, and up to 0.9 and 1.2; the surface energy is untested."}, "notes": ["The band edges are the crystal's own, and leave out the face's states in the gap.", "The cut breaks 6.7 Pr–S (2.94 to 2.96 Å) and 3.3 K–S (3.22 Å) bonds per nm², besides 3.3 Pr–S (3.93 Å) contacts, for the two new faces together.", "The band edges leave out the 4f levels of Pr, which may really lie in the gap and set the ionisation energy or the affinity.", "The slab is bare and stoichiometric. A learned potential (PET-OMat) chose its cut and starting positions, from which r²SCAN+rVV10 relaxed it, with its middle held. A reconstruction may have been missed.", "The remaining notes are on the crystal's structure and ground state.", "Pr is calculated as trivalent, with its 4f electrons held in the core, so their moment and levels are left out. Its PAW file is pslibrary's, regenerated with an added f projector that was set by agreement with VASP.", "The gap in r²SCAN+rVV10 is usually too narrow, but the 4f levels that are left out, above all Pr's and Tb's, can really lie inside a wide gap, and make the real one narrower still."], "structure": {"cell": {"a": 6.523, "b": 6.617, "c": 8.574, "beta": 107.72}, "sites": [["K", "2a", 0.2223, 0, 0.4324], ["Pr", "2a", 0.2706, 0.0132, 0.9487], ["Si", "2a", 0.2864, 0.4885, 0.1879], ["S", "2a", 0.0917, 0.4878, 0.3423], ["S", "2a", 0.1018, 0.456, 0.9367], ["S", "2a", 0.4834, 0.7506, 0.2221], ["S", "2a", 0.4847, 0.75, 0.7655]], "relaxed_in": "r²SCAN+rVV10", "starting_structure": "a calculated one from the Open Quantum Materials Database", "slab": {"atoms": 42, "thickness_A": 17.6, "surface_cell": {"a": 6.62, "b": 9.06, "gamma": 90.0}}}, "values": {"surface_energy_J_per_m2": 0.52, "ionisation_energy_eV": 5.3, "electron_affinity_eV": 2.37, "ionisation_energy_hse06_eV": 5.66, "electron_affinity_hse06_eV": 2.1, "gap_at_face_eV": 2.52, "filled_surface_states_above_valence_top_eV": 0.42, "tensile_surface_stress_averaged_over_directions_N_per_m": -0.1, "outer_atoms_move_out_from_slab_middle_A": {"Pr": -0.35}}, "ground_state": {"method": "r²SCAN+rVV10", "program": "our DFT code", "energy_above_hull_meV_per_atom": 0, "magnetic_order_without_4f_moments": "none"}, "run_times": {"this_property": ["The learned potential PET-OMat, first guess at the structure, which DFT may not use (14 atoms): 11 s on 4 vCPUs (AMD EPYC).", "The learned potential PET-OMat, screening and relaxations of candidate slabs, 4 runs (at most 128 atoms): from 42 s (1 face) to 6.3 min (13 faces) on 16 vCPUs, summing to 11 min.", "Our DFT code, r²SCAN+rVV10 relaxation in a fixed cell, 6 runs (cell with vacuum): from 18 s (42 atoms, 9 k-points, 2 steps) to 88 s (112 atoms, 3 k-points, 6 steps) on 16 vCPUs (AMD EPYC), summing to 3.8 min.", "Our DFT code, r²SCAN+rVV10 single point, 10 runs: from 10 s (28 atoms, 20 k-points) to 62 s (112 atoms, 4 k-points, cell with vacuum) on 16 vCPUs (AMD EPYC), summing to 4.8 min.", "Our DFT code, r²SCAN+rVV10 single point, 6 runs: from 10 s (14 atoms, 48 k-points) to 27 s (28 atoms, 4 k-points, cell with vacuum) on 4 vCPUs (AMD EPYC), summing to 1.7 min.", "Our DFT code, r²SCAN+rVV10 single point with band energies, 3 runs (cell with vacuum): from 34 s (42 atoms, 12 k-points, bands at 14 k-points) to 3.0 min (112 atoms, 4 k-points, bands at 10 k-points) on 16 vCPUs (AMD EPYC), summing to 4.2 min.", "Our DFT code, r²SCAN+rVV10 single point with band energies (14 atoms, 24 k-points, bands at 1 k-point): 8 s on 4 vCPUs (AMD EPYC).", "Our DFT code, HSE06 single point with band energies (14 atoms, 24 k-points, bands at 3 k-points): 2.2 min on 16 vCPUs (AMD EPYC).", "Our DFT code, HSE06 single point, 2 runs (28 atoms, 4 k-points, cell with vacuum): 7.9 to 9.3 min each on 16 vCPUs (AMD EPYC).", "Our DFT code, HSE06 single point (70 atoms, 2 k-points, cell with vacuum): 39 min on 32 vCPUs (AMD EPYC).", "Together these used 32 vCPU-hours.", "These runs were for 5 cuts of its faces together."]}}